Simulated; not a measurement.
{"formula": "BaAu2(SO4)4", "space_group": "C2/m", "property": "surface energy and band edges", "of": {"face": "(1 0 0)", "termination": "2 O, with S2O2 at 1.21 Å beneath it as cut"}, "method": {"name": "r²SCAN on a slab, with HSE06 for the band edges that are marked so", "program": "dft", "known_error": "In our tests on ten faces, ionisation energies were on average 0.4 eV off in HSE06 and 0.8 in r²SCAN, and up to 1.1 and 1.7 too low (MgO), and seven faces' affinities 0.3 and 0.4 eV off on average, and up to 0.9 and 1.2; the surface energy is untested."}, "notes": ["The band edges are the crystal's own, and leave out the face's states in the gap.", "The cut isn't flat, but goes round some atoms.", "The cut breaks 4.8 Ba–O (2.77 Å) bonds per nm², for the two new faces together.", "The slab is bare and stoichiometric. A learned potential (PET-OMat) chose its cut and starting positions, from which r²SCAN relaxed it, with its middle held. A reconstruction may have been missed.", "The values leave out spin–orbit coupling.", "The remaining notes are on the crystal's structure and ground state.", "In our tests on compounds of Rh, Ir, Pd, Pt or Au with oxygen or a halogen, the gap in r²SCAN was typically 30 to 50% narrower than HSE06's, which may itself be too wide."], "values": {"surface_energy_J_per_m2": 0.2, "ionisation_energy_eV": 8.81, "electron_affinity_eV": 6.53, "ionisation_energy_hse06_eV": 9.88, "electron_affinity_hse06_eV": 6.3, "gap_at_face_eV": 1.9, "filled_surface_states_above_valence_top_eV": 0.38, "tensile_surface_stress_averaged_over_directions_N_per_m": -0.1, "outer_atoms_move_out_from_slab_middle_A": {"O": -0.03}}, "structure": {"cell": {"a": 9.74, "b": 9.14, "c": 9.209, "beta": 112.21}, "sites": [["Ba", "2a", 0, 0, 0], ["Au", "2c", 0, 0, 0.5], ["Au", "2d", 0, 0.5, 0.5], ["S", "8j", 0.1579, 0.2494, 0.7262], ["O", "8j", 0.0208, 0.3483, 0.6634], ["O", "8j", 0.1369, 0.1637, 0.8474], ["O", "8j", 0.1583, 0.1515, 0.5909], ["O", "8j", 0.2077, 0.1662, 0.23]], "relaxed_in": "r²SCAN", "starting_structure": "a calculated one from the Materials Project", "slab": {"atoms": 115, "thickness_A": 22.5, "surface_cell": {"a": 9.14, "b": 9.21, "gamma": 90.0}}}, "ground_state": {"method": "r²SCAN", "program": "dft", "energy_above_hull_meV_per_atom": 0, "magnetic_order": "none"}, "run_times": {"this_property": ["The learned potential PET-OMat, first guess at the structure, which DFT may not use (23 atoms): 9 s on 4 vCPUs (Intel Xeon).", "The learned potential PET-OMat, screening and relaxations of candidate slabs, 3 runs: from 2.1 min (at most 128 atoms, 1 face) to 11 min (at most 128 atoms, 12 faces) on 16 vCPUs (AMD EPYC), summing to 21 min.", "r²SCAN relaxation in a fixed cell, 4 runs (4 k-points, cell with vacuum): from 58 s (69 atoms, 8 steps) to 1.8 min (115 atoms, 6 steps) on 16 vCPUs (AMD EPYC), summing to 5.9 min.", "r²SCAN single point, 6 runs (cell with vacuum): from 24 s (69 atoms, 4 k-points) to 55 s (115 atoms, 6 k-points) on 16 vCPUs (AMD EPYC), summing to 3.6 min.", "r²SCAN single point, 2 runs (23 atoms): 20 s (42 k-points) and 20 s (54 k-points) on 4 vCPUs (AMD EPYC).", "r²SCAN single point with band energies, 2 runs (115 atoms, bands at 12 k-points, cell with vacuum): 1.8 min (6 k-points) and 1.9 min (9 k-points) on 16 vCPUs (AMD EPYC).", "r²SCAN single point with band energies, 2 runs (23 atoms, bands at 1 k-point): 12 s (18 k-points) and 16 s (45 k-points) on 4 vCPUs (AMD EPYC).", "HSE06 single point with band energies (23 atoms, 45 k-points, bands at 4 k-points): 47 s on 16 vCPUs (AMD EPYC).", "HSE06 single point (69 atoms, 4 k-points, cell with vacuum): 66 min on 16 vCPUs (AMD EPYC).", "HSE06 single point (69 atoms, 4 k-points, cell with vacuum): 37 min on 32 vCPUs (AMD EPYC).", "Together these used 47 vCPU-hours.", "These runs were for 2 cuts of its faces together."]}}